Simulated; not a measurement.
{"formula": "Cu2HgSnSeS3", "space_group": "Cm", "property": "surface energy and work function", "of": {"face": "(1 1 -1)", "terminations": ["Hg, with S at 0.63 Å beneath it as cut", "S, with Cu at 0.56 Å beneath it as cut"]}, "method": {"name": "r²SCAN on a slab", "program": "dft", "known_error": "In our r²SCAN tests, work functions were 0.2 eV too low on average and up to 0.7 (37 faces of 16 crystals), and five elements' mean surface energies within 21% of measurement; compounds' are untested."}, "notes": ["The surface stress is rough: in our test on one face of a metal, it went from 0.8 to 1.9 N/m with the mesh and the thickness.", "The cut breaks 5.7 Cu–S (2.29 to 2.30 Å) and 5.7 Hg–S (2.58 to 2.59 Å) bonds per nm², for the two new faces together.", "The slab's two sides differ, so its energy and stress are their means, and any pair of numbers is in the order of the terminations.", "The slab is bare and stoichiometric. A learned potential (PET-OMat) chose its cut and starting positions, from which r²SCAN relaxed it, with its middle held. A reconstruction may have been missed, and no other thickness was tried.", "The values leave out spin–orbit coupling.", "The remaining notes are on the crystal's structure and ground state.", "r²SCAN puts Cu's and Ag's filled d levels too high, so such a compound's gap is typically 0.6 to 1.1 eV too narrow, and can close."], "caution": "Some of these results are doubtful; see the notes after them.", "structure": {"cell": {"a": 7.993, "b": 7.996, "c": 6.811, "beta": 125.59}, "sites": [["Cu", "4b", 0, 0.2354, 0], ["Hg", "2a", 0.4927, 0, 0.4815], ["Sn", "2a", 0.9855, 0, 0.4834], ["Se", "2a", 0.3779, 0, 0.7762], ["S", "2a", 0.8892, 0, 0.7654], ["S", "4b", 0.351, 0.2607, 0.2053]], "relaxed_in": "r²SCAN", "starting_structure": "a calculated one from the Open Quantum Materials Database", "slab": {"atoms": 24, "thickness_A": 15.1, "surface_cell": {"a": 5.65, "b": 6.83, "gamma": 114.2}}}, "values": {"mean_surface_energy_J_per_m2": 0.53, "work_function_eV": [5.55, 6.02], "mean_tensile_surface_stress_averaged_over_directions_N_per_m": 0.7, "outer_atoms_move_out_from_slab_middle_A": [{"Hg": 0.14}, {"S": -0.17}]}, "ground_state": {"method": "r²SCAN", "program": "dft", "energy_above_hull_meV_per_atom": 26, "magnetic_order": "none"}, "notes_on_the_results": {"notes": ["Relaxing moves Hg atoms by up to 2.2 Å, so the values are of a face that has rearranged, and may no longer end as it was cut.", "Another cut of this face gives 0.43 J/m², as the mean of its two sides."]}, "run_times": {"this_property": ["The learned potential PET-OMat, first guess at the structure, which DFT may not use (8 atoms): 12 s on 4 vCPUs (AMD EPYC).", "The learned potential PET-OMat, screening and relaxations of candidate slabs, 3 runs (at most 112 atoms): from 49 s (1 face) to 4.0 min (13 faces) on 16 vCPUs, summing to 5.7 min.", "r²SCAN relaxation in a fixed cell, 5 runs (cell with vacuum): from 99 s (24 atoms, 49 k-points, 5 steps) to 4.0 min (48 atoms, 24 k-points, 6 steps) on 16 vCPUs (AMD EPYC), summing to 12 min.", "r²SCAN single point, 10 runs: from 34 s (8 atoms, 1,200 k-points) to 3.5 min (48 atoms, 48 k-points, cell with vacuum) on 16 vCPUs (AMD EPYC), summing to 18 min.", "r²SCAN single point with band energies, 3 runs (cell with vacuum): from 2.2 min (24 atoms, 100 k-points, bands at 38 k-points) to 4.4 min (48 atoms, 48 k-points, bands at 17 k-points) on 16 vCPUs (AMD EPYC), summing to 11 min.", "Together these used 12 vCPU-hours.", "These runs were for 5 cuts of its faces together."]}}